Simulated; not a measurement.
{"formula": "LaCu2ScO2Se2", "space_group": "P4mm", "property": "dielectric response", "method": {"name": "r²SCAN perturbation theory, at 0 K", "program": "dft"}, "notes": ["In our tests on crystals that have gaps under 1.5 eV and no Pb or Bi, the electronic permittivity was up to 40% off.", "Our six compounds of Cu had electronic permittivities 15 to 38% too high.", "The indices and the reflectance, at normal incidence, hold well below the gap and above the vibrations, and the polarisability is by Clausius and Mossotti's relation. A single permittivity is a mean over directions, and the single index and the reflectance follow from the mean electronic permittivity. The principal indices are listed lowest first, and the birefringence is their spread.", "Tensors have x along a and y in the plane of a and b, and a Born tensor is that of the atom at its site's listed position, with a row for each direction of the field. An element's sites are numbered in the structure's order.", "The listed frequencies are harmonic, at Γ and transverse, with each degenerate set given once. Stability away from Γ wasn't calculated.", "The remaining notes are on the crystal's structure and ground state.", "r²SCAN binds monovalent Cu in oxides too weakly against divalent Cu and the metal, by about 0.1 eV for each Cu atom in our test against measurement. So it makes Cu₂O unstable against CuO and Cu, though the real one is stable.", "r²SCAN puts Cu's and Ag's filled d levels too high, so such a compound's gap is typically 0.6 to 1.1 eV too narrow, and can close."], "caution": "Some of these results are doubtful; see the notes after them.", "values": {"static_permittivity": 38.2, "electronic_permittivity": 8.15, "ionic_permittivity": 30.0, "refractive_index": 2.85, "principal_refractive_indices": [2.709, 2.924, 2.924], "birefringence": 0.216, "reflectance_below_the_gap": 0.231, "electronic_polarisability_Å3_per_formula_unit": 22.2, "static_permittivity_tensor": [[48.3, 0, 0], [0, 48.3, 0], [0, 0, 18.0]], "electronic_permittivity_tensor": [[8.55, 0, 0], [0, 8.55, 0], [0, 0, 7.34]], "born_charges_e": [{"site": "La", "mean": 4.6, "tensor": [[4.31, 0, 0], [0, 4.31, 0], [0, 0, 5.19]]}, {"site": "Cu", "mean": 0.85, "tensor": [[1.07, 0, 0], [0, 0.88, 0], [0, 0, 0.59]]}, {"site": "Sc", "mean": 4.94, "tensor": [[5.19, 0, 0], [0, 5.19, 0], [0, 0, 4.43]]}, {"site": "O", "mean": -3.31, "tensor": [[-2.93, 0, 0], [0, -3.42, 0], [0, 0, -3.59]]}, {"site": "Se1", "mean": -2.25, "tensor": [[-2.57, 0, 0], [0, -2.57, 0], [0, 0, -1.62]]}, {"site": "Se2", "mean": -2.35, "tensor": [[-2.52, 0, 0], [0, -2.52, 0], [0, 0, -2.02]]}], "infrared_active_frequencies_cm-1": [39, 71, 99, 112, 153, 157, 162, 184, 259, 302, 462, 484], "permittivity_that_each_adds": [14.7, 0.18, 0.99, 6.78, 0.0, 1.4, 0.02, 0.03, 0.0, 4.76, 1.15, 0.01], "other_optical_frequencies_cm-1": [96, 324], "highest_polar_longitudinal_frequency_cm-1": 566}, "structure": {"cell": {"a": 3.876, "c": 8.786}, "sites": [["La", "1a", 0, 0, 0], ["Cu", "2c", 0.5, 0, 0.3699], ["Sc", "1b", 0.5, 0.5, 0.7463], ["O", "2c", 0.5, 0, 0.8433], ["Se", "1a", 0, 0, 0.5428], ["Se", "1b", 0.5, 0.5, 0.1851]], "relaxed_in": "r²SCAN", "starting_structure": "a calculated one from the Open Quantum Materials Database"}, "ground_state": {"method": "r²SCAN", "program": "dft", "energy_above_hull_meV_per_atom": 101, "magnetic_order": "none"}, "notes_on_the_results": {"notes": ["The least direct gap is only 1.41 eV in r²SCAN, whose gaps are usually too narrow, so the electronic permittivity and the figures that grow with it may be too large. In our tests r²SCAN's ε∞ was 7% above measurement in GaAs, but 29% in Cu₂O, whose band edge has d states.", "Of the 30.0 that the ions add to the mean permittivity, 14.7 comes from the vibration at 39 cm⁻¹ (kinetic energy 28% Cu, 27% Se, 20% La and 20% Sc), 6.78 from that at 112 cm⁻¹ (48% Se, 30% Cu and 20% Sc) and 4.76 from that at 302 cm⁻¹ (86% O). The polar vibrations' mean frequency, weighted by what each adds and taken over inverse squares, is 53 cm⁻¹.", "The lowest optical vibration's kinetic energy is 28% Cu, 27% Se, 20% La and 20% Sc, and the highest one's 100% O.", "In this method a strain lowers the structure's energy, so it is mechanically unstable, and these values are for it undistorted."], "on_the_method": {"known_error": "In our tests against measurements, in r²SCAN, electronic permittivities over 5, in transition metals' compounds, were typically 16% too high (12 crystals), and static ones from 20 to 40 were 16% off (20, mostly measured at room temperature)."}}, "run_times": {"this_property": ["r²SCAN DFPT Γ-point phonons, permittivity and Born charges with their ground state (8 atoms, 192 k-points, further k-points of its own for the field's response): 74 s on 16 vCPUs (Intel Xeon).", "r²SCAN DFPT Γ-point phonons with their ground state (8 atoms, 648 k-points): 54 s on 16 vCPUs (AMD EPYC).", "Together these used 34 vCPU-minutes."]}}